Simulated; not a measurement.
{"formula": "CoBPO4(OH)2", "space_group": "P3_121", "property": "refractive index and optical absorption", "method": {"name": "r²SCAN+U by independent particles, moved to HSE06's gap, without excitons, local fields, phonons or spin–orbit coupling", "program": "dft", "known_error": "We have no test on magnets, and in our tests on 54 other crystals with direct gaps over 1.2 eV, it missed the refractive index measured below the gap by 3% on average."}, "notes": ["In a magnet one shift for all transitions is crude, and those within an ion's own shell, which colour many such crystals, are missing.", "The onsets share the error of HSE06's gap. In our tests on 44 magnetic insulators of 3d metals, HSE06 missed the measured gap, mostly an edge of absorption, by 0.7 eV on average, and was usually too wide.", "The remaining notes are on the crystal's structure and ground state.", "In our tests on oxides, the gap in r²SCAN with a U missed measured ones by 0.5 eV on average, and was about as often too wide as too narrow.", "r²SCAN+U can choose the wrong magnetic order, or give one to a crystal that really has none."], "caution": "The crystal's structure or ground state is in some doubt; see the notes after the results.", "values": {"refractive_index_at_long_wavelengths": 1.64, "electronic_permittivity": 2.68, "refractive_index_at_589_nm": 1.65, "refractive_index_at_589_nm_by_polarisation": {"across c": 1.64, "along c": 1.67}, "birefringence_at_long_wavelengths": 0.031, "birefringence_at_589_nm": 0.032, "abbe_number": 73, "onset_of_direct_absorption_at_1_per_μm_eV": 5.15, "onset_above_band_gap_eV": 0.08, "onset_of_direct_absorption_at_10_per_μm_eV": 7.77, "direct_absorption_at_589_nm_per_μm": 0, "efficiency_of_an_ideal_solar_cell_0.5_μm_thick_by_direct_absorption_percent": 0.0}, "structure": {"cell": {"a": 7.467, "c": 12.713}, "sites": [["Co", "3a", 0.1346, 0, "1/3"], ["Co", "3b", 0.2387, 0, "5/6"], ["H", "6c", 0.1073, 0.6437, 0.333], ["H", "6c", 0.27, 0.5669, 0.0776], ["B", "6c", 0.2586, 0.5675, 0.5421], ["P", "6c", 0.0691, 0.3202, 0.9046], ["O", "6c", 0.0247, 0.2158, 0.3302], ["O", "6c", 0.0765, 0.4732, 0.4716], ["O", "6c", 0.0901, 0.8823, 0.4865], ["O", "6c", 0.1682, 0.7554, 0.2826], ["O", "6c", 0.2142, 0.5514, 0.1483], ["O", "6c", 0.2468, 0.7295, 0.607]], "relaxed_in": "r²SCAN+U (U = 2.3 eV on Co)", "starting_structure": "a measured one from the Crystallography Open Database"}, "ground_state": {"method": "r²SCAN+U", "program": "dft", "energy_above_hull_meV_per_atom": 0, "magnetic_order": "ferromagnetic", "kind_of_order_is_decided_in_this_method": false}, "notes_on_the_results": {"notes": ["Every transition is moved up by 1.10 eV, which makes the least direct gap 5.07 eV, as in HSE06. That is also its band gap.", "The transition across r²SCAN+U's least direct gap, at M, is forbidden or nearly so: its Kane energy 2|p|²/m is under 0.01 eV. No transition at that point up to 3.0 eV higher has a mean Kane energy of 1 eV.", "The polarisations' onsets lie close together: their spread, from where one reaches 1 per μm to where all do, is 0.01 eV.", "Up to 12 eV, the mean ε₂, smoothed by 0.1 eV, has a peak of 0.35 at 6.5 eV.", "The remaining notes are on the crystal's structure and ground state.", "The magnetic order is undecided, since the lowest states are too close to rank with confidence."]}, "run_times": {"this_property": ["HSE06 single point with band energies (66 atoms, 9 k-points, bands at 4 k-points, spin-polarised): 2.5 min on 32 vCPUs (AMD EPYC).", "r²SCAN+U single point with independent-particle optics (66 atoms, 72 k-points, 381 bands, k·p interpolation between the k-points, spin-polarised): 2.9 min on 16 vCPUs (AMD EPYC).", "r²SCAN+U single point with independent-particle optics (66 atoms, 72 k-points, 1 k-point for the optics, 128 empty bands, spin-polarised): 3.8 min on 16 vCPUs (AMD EPYC).", "Together these used 3.1 vCPU-hours."]}}